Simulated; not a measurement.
{"step": "CoCp2* → Co(cyclo[CCHCHCHCH])(Cp)* + H*", "covered_by": "Si*, 22 in the cell, or 14.1 a nm²", "abbreviations": {"Cp": "cyclopentadienyl, C5H5"}, "face": "CoSi(100)", "about": "Part of a network of reactions for the thermal atomic layer deposition of CoSi on itself. The slab was cut from the crystal at rev-vdW-DF2's lattice (a = 4.419 Å), and is 7.5 Å thick, with its lowest 50% of atoms held and Co and Si outermost. In rev-vdW-DF2 it had the lowest surface energy, by only 1 to 3%, of 29 endings of 6 low-index faces that aren't polar, each in its smallest cell, at chemical potentials midway between those of the film's equilibria with its two neighbouring solids. In rev-vdW-DF2's tests of this slab with Cl, CO and an adatom, a finer k-mesh than the energies' moved an energy of adsorption by up to 0.008 eV (0.5%), a wider cell (where the site was the same) by 0.005 eV (0.3%), and more held layers by 0.01 eV (0.7%), where the percentages are of those energies' mean size. The clean slab has no moment in rev-vdW-DF2, but r²SCAN+rVV10 has a magnetic state that is 20 meV an atom lower, which isn't used.", "method": "Plane-wave PAW DFT in our DFT code. rev-vdW-DF2 made the structures and vibrations, from starts that learned potentials proposed, and r²SCAN+rVV10, optB88-vdW and RPBE are single points on those structures. optB88-vdW is close kin to rev-vdW-DF2, so their agreement shows little. RPBE has no dispersion, so it binds large fragments too weakly, to the slab and to each other. A star marks what is adsorbed. Energies are electronic, with no zero-point energy unless they say so. PET-MAD ran with D3 dispersion. The slab is Co64Si64, with its lowest 64 atoms held, in a cell of 1.56 nm² by 30 Å, with a dipole correction. Its k-mesh is 2×2 shifted for structures and 2×2 shifted for energies, which are extrapolated from a Gaussian smearing of 0.2 eV. Each energy had a search for lower electronic states. rev-vdW-DF2's also tested for a magnet, and the other methods have spin only where it found one. In a bond or a structure the slab's atoms are marked (s) and the layer's (l), and z is from the slab's highest atom under the layer alone. Atoms count as bonded within 1.22 times the sum of their covalent radii plus 0.1 Å, and hollows of different stacking aren't told apart. Wavenumbers are with the slab held still, so by the reduced mass the stretch of a bond to one of its atoms is too low, by up to about half where that atom is much the lighter. The layer is held still too, so the stretch of a heavy atom's bond to one of its light atoms can be several times too low. The layer serves as the surface. Its atoms stay near their places in the lowest arrangement found in which all touch the slab, and none of the slab's moves by over about 1.8 Å. Each energy is taken against that layer alone. Whatever the equation names is added to the whole layer. Whether such a layer would form, or last at a process's temperature, isn't tested here. Each reactant and product is at its lowest found, in a cell of its own with the whole layer. But CoCp2* was sought by landing the free molecule, so a lower form may lie behind a barrier. A path may pass through such a form, and the values still count from the given one.", "the_layer_alone_in_rev-vdW-DF2": {"copies_by_their_bonds": {"Si to 1 Co and 1 Si": 10, "Si to 2 Co and 2 Si": 4, "Si to 2 Co and 3 Si": 2, "Si to 1 Co": 2, "Si to 2 Co and 1 Si": 2, "Si to 1 Si": 2}, "contacts_of_bonding_length_between_copies": {"Si–Si": 30}}, "search": "The learned potential PET-MAD began 18 scans and 40 guesses with the bonds half made, and refined the lowest. DFT tried 3 of its lowest paths, and a lower one may exist. Moves between sites are taken to be faster than the step.", "known_errors": ["Against 15 barriers of small molecules on Ru, Rh, Ir and NiAl, derived from measurements (three are those of functionals that match molecular beams, one of them RPBE), the mean absolute error was 0.41 eV (46% of the mean size) in rev-vdW-DF2, 0.50 (55%) in r²SCAN+rVV10, 0.35 (39%) in optB88-vdW and 0.16 (18%) in RPBE. On average rev-vdW-DF2 put the 7 from the gas 0.56 eV (77%) too low, the 5 splittings on the surface 0.29 eV (31%) too low and the 3 recombinations 0.28 eV (22%) too high. In rev-vdW-DF2, 29 differences between them of over 0.2 eV (0.87 on average) were 58% off, and 86% had the right sign. So rev-vdW-DF2 missed our pass mark (0.2 eV and 25%, with differences under 50% off and 85% right in sign). RPBE met it. Trends between faces are barely tested. No measured case had a halogen, a precursor or a large ligand, or was on Mo or a silicide.", "In all 26 whole reactions that were checked against tabulated enthalpies (of metal halides, carbonyls and RuO₄), all four methods put the way from the gaseous precursor to the film too far uphill, by a mean 1.6 to 1.9 eV a molecule (47% to 57% of the mean size). Their spread doesn't show this error, and how it's shared among the steps is unknown.", "That check is of clean faces. Among spectators only two values were checked, water's binding among O on Ru and CO's barrier to burning among O on Rh (with 0.44 of a layer, against the measured 0.5), and the mean absolute error was 0.18 eV (20% of the mean size) in rev-vdW-DF2, 0.33 (37%) in r²SCAN+rVV10, 0.18 (21%) in optB88-vdW and 0.27 (30%) in RPBE. These are too few for a pass.", "A lower arrangement may exist. A fragment that is no step's reactant has seldom had such a start.", "Of 161 random states and tops on covered faces, a search twice as long from another seed found one lower by over 0.1 eV for 29 (18%), by 1.12 eV at most, and only a higher one for 25. It found one for 1 of the 2 that had none.", "In 14 random cases with no spin in the narrower cells, VASP's r²SCAN+rVV10 gave the saddles' heights over their two ends within 0.008 eV of this program's on average (1.0% of their mean size), and 0.04 eV at worst."], "outcome": "The top is a saddle that was converged on DFT's forces, with a negative curvature along its mode. DFT relaxations from its two sides gave the structures before and after it. Those could stop at 0.05 eV/Å, so either may be a shelf and no true minimum.", "top_above_the_reactants_eV": {"covered": {"rev-vdW-DF2": 0.57, "r²SCAN+rVV10": 0.73, "optB88-vdW": 0.59, "RPBE": 0.98, "range": "0.41 eV, 57% of their mean size (0.16 eV without RPBE)"}, "clean": {"rev-vdW-DF2": 0.2, "r²SCAN+rVV10": 0.09, "optB88-vdW": 0.24, "RPBE": 0.39}}, "top_above_the_free_molecule_eV": {"covered": {"rev-vdW-DF2": -0.66, "r²SCAN+rVV10": -0.38, "optB88-vdW": -0.69, "RPBE": 0.59, "range": "1.28 eV, 221% of their mean size (0.31 eV without RPBE)", "signs": "differ, but only by RPBE's"}, "clean": {"rev-vdW-DF2": -1.21, "r²SCAN+rVV10": -1.25, "optB88-vdW": -1.16, "RPBE": 0.11}}, "rise_of_the_top_from_the_clean_face_eV": {"rev-vdW-DF2": 0.55, "r²SCAN+rVV10": 0.87, "optB88-vdW": 0.48, "RPBE": 0.48, "range": "0.39 eV, 66% of their mean size (0.39 eV without RPBE)", "signs": "agree"}, "rates": {"about": "By transition-state theory, at kT/h over the highest in free energy of the top and the two sides, with no tunnelling, diffusion or count of equivalent paths. Where two fragments meet, a constant is per site, and is to be multiplied by both coverages. The adsorbate's atoms vibrate harmonically on a rigid slab, with imaginary modes and those under 50 cm⁻¹ raised to that, which understates the entropy of what is loosely bound. They leave out the layer's own vibrations and the entropy of its arrangements. The products apart have no energy here, so no rise to them is counted.", "°C": [200, 300, 400], "forward": {"rev-vdW-DF2_zero_point_change_to_the_top_eV": -0.13, "rev-vdW-DF2_prefactor_over_the_top_at_300_°C_per_s": "2.5e+12", "log10_rate_constant_per_s": {"rev-vdW-DF2": [7.7, 8.5, 9.2], "r²SCAN+rVV10": [6.0, 7.2, 8.0], "optB88-vdW": [7.5, 8.4, 9.0], "RPBE": [3.3, 4.9, 6.1], "range": [4.4, 3.6, 3.1], "range_without_RPBE": [1.7, 1.3, 1.2]}}, "from_the_gas": {"about": "Of an ideal gas that is trapped at every collision, and then either leaves or takes this step, on 15 sites a nm².", "collisions_per_site_and_s_at_10_Pa": [5900.0, 5300.0, 4900.0], "log10_chance_per_collision": {"rev-vdW-DF2": [0.0, -0.3, -0.9], "r²SCAN+rVV10": [-1.9, -2.5, -3.0], "optB88-vdW": [0.0, -0.2, -0.8], "RPBE": [-12.2, -11.1, -10.3], "range": [12.2, 10.9, 9.5], "range_without_RPBE": [1.9, 2.3, 2.2]}}}, "in_rev-vdW-DF2": {"apart": {"CoCp2*": "C to 1 Si", "H*": "H to 1 Si"}, "along_the_path": {"before": {"eV_against_the_top_on_the_structures_mesh": -0.26, "parting_C14–H15_Å": 1.13, "bonded": "C to 1 Si"}, "top": {"eV_against_the_top_on_the_structures_mesh": 0.0, "parting_C14–H15_Å": 1.54, "bonded": "C to 1 Si; H to 1 Si"}, "after": {"eV_against_the_top_on_the_structures_mesh": -0.45, "parting_C14–H15_Å": 2.48, "bonded": "C to 1 Si; H to 1 Si"}}, "at_the_top": {"bonds_to_the_slab_Å": {"C14–Si(l)": [1.95], "H15–Si(l)": [1.61]}, "own_bonds_Å": {"Co1–C2": 2.06, "Co1–C4": 2.05, "C2–C4": 1.42, "Co1–C6": 2.05, "C4–C6": 1.44, "Co1–C8": 2.06, "C6–C8": 1.43, "Co1–C10": 2.04, "C2–C10": 1.43, "C8–C10": 1.43, "Co1–C12": 2.04, "Co1–C14": 2.34, "C12–C14": 1.46, "Co1–C16": 2.05, "C14–C16": 1.46, "Co1–C18": 1.99, "C16–C18": 1.43, "Co1–C20": 1.99, "C12–C20": 1.43, "C18–C20": 1.43}, "bader_charge_e": -0.67, "bader_charges_e": {"Co1": 0.68, "C2": -0.1, "C4": -0.1, "C6": -0.1, "C8": -0.09, "C10": -0.11, "C12": -0.11, "C14": -0.6, "C16": -0.12, "C18": -0.1, "C20": -0.1}, "work_function_eV": {"the_layer_alone": 4.49, "with_it": 3.34}, "wavenumbers_cm-1": "570i 26 52 57 70 87 143 160 221 236 321 372 380 424 441 494 571 574 585 640 781 803 808 814 821 828 831 833 835 861 874 890 898 903 991 997 1006 1007 1036 1041 1044 1104 1111 1149 1239 1253 1317 1340 1343 1358 1375 1397 1409 1463 3096 3098 3114 3124 3127 3133 3136 3142 3150", "structure_Å": "Co1 0.00 0.00 5.46; C2 -1.87 -0.84 5.29; H3 -2.59 -0.65 4.50; C4 -0.87 -1.85 5.28; H5 -0.68 -2.55 4.47; C6 -0.13 -1.76 6.51; H7 0.72 -2.37 6.79; C8 -0.69 -0.69 7.28; H9 -0.33 -0.35 8.25; C10 -1.74 -0.11 6.52; H11 -2.34 0.75 6.81; C12 0.16 1.79 4.49; H13 -0.66 2.47 4.27; C14 0.83 0.95 3.50; H15 1.84 1.96 2.92; C16 1.70 0.10 4.32; H17 2.26 -0.75 3.95; C18 1.86 0.70 5.61; H19 2.55 0.38 6.39; C20 0.90 1.76 5.72; H21 0.73 2.39 6.59; Si(l) 0.14 0.52 1.73; Si(l) 2.58 2.32 1.53"}}, "notes": ["CoCp2* is taken as it lands from the gas, with no full bond from its Co to the slab. A form with one may be much lower, and may be the one in which it lands on another face."], "notes_on_the_results": {"doubts": ["CoCp2* on the clean face has a moment, but r²SCAN+rVV10 would make the whole slab a magnet. So that method ran without spin, and its energy includes rev-vdW-DF2's change with spin, of -0.00 eV."]}, "run_times": ["a search for a fragment's layers with the learned potential PET-MAD (160 atoms): 7,965 s on 16 vCPUs (AMD EPYC).", "anneals by molecular dynamics, and relaxations with a learned potential, and not DFT (150 atoms): 121 s on one shared H100.", "relaxations with a learned potential, and not DFT (150 atoms): 2 s on one shared H100.", "rev-vdW-DF2 relaxation of a slab in our DFT code, 5 runs (150 atoms): 144 to 289 s each on 16 vCPUs (AMD EPYC, Intel Xeon).", "rev-vdW-DF2 single point on a slab in our DFT code, with a search for lower electronic states, 4 runs (150 to 171 atoms): 52 to 1,155 s each on 16 vCPUs (AMD EPYC).", "a search for a fragment's poses with the learned potential PET-MAD (171 atoms): 2,186 s on 16 vCPUs (AMD EPYC).", "a search for a step's saddles with the learned potential PET-MAD (171 atoms): 2,893 s on 16 vCPUs (AMD EPYC).", "rev-vdW-DF2 search for a saddle and its ends in our DFT code, with the learned potential PET-MAD choosing the steps (171 atoms): 7,365 s on 16 vCPUs (Intel Xeon).", "r²SCAN+rVV10 single point on a slab in our DFT code, with a search for lower electronic states, 2 runs (150 to 171 atoms): 496 to 955 s each on 16 vCPUs (Intel Xeon).", "optB88-vdW single point on a slab in our DFT code, with a search for lower electronic states, 2 runs (150 to 171 atoms): 60 to 281 s each on 16 vCPUs (AMD EPYC, Intel Xeon).", "RPBE single point on a slab in our DFT code, with a search for lower electronic states, 2 runs (150 to 171 atoms): 74 to 80 s each on 16 vCPUs (Intel Xeon).", "rev-vdW-DF2 force constants of an adsorbate by finite differences in our DFT code, 4 runs (171 atoms): 1,360 to 3,167 s each on 16 vCPUs (Intel Xeon)."]}